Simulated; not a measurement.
{"reaction": "[In(HO₂)(H₂O)₅]²⁺ + HO₂⁻ ⇌ [In(HO₂)₂(H₂O)₄]⁺ + H₂O", "what": "Binding of HO₂⁻, to give In(III) with 2 × peroxide, at a net charge of +1", "ligand": {"name": "peroxide", "as_a_neutral_molecule": "H₂O₂", "SMILES_without_its_movable_protons,_and_with_its_donors_numbered": "[O-:1][O-:2]"}, "about": "An equilibrium in water at 25 °C and infinite dilution, of the sort that decides what wet etches, cleans and polishes dissolve and keep in solution. A complex here has one central atom, and is given in its lowest form found, with whatever number of bound waters that has. Ions and ligands are crossed to fill series, so many of these species would really precipitate, polymerise or react further, or form too slowly to be seen, and none of that is considered.", "series": ["Binding of HO₂⁻, to give M(III) with 2 × peroxide, at a net charge of +1", "Binding of L, with a charge of −1, to give In(III) with 2 × L, at a net charge of +1", "Binding of HO₂⁻, to give In(III) with n × peroxide, at a net charge of +3 − n"], "method": {"solvent": "There are two models of the water, both inside a continuum. The fuller one gives each solute 12 explicit outer waters, beyond any that are bound to its centre. The other has no outer waters. The continuum has no hydrogen bonds, and hydrates small or highly charged ions too weakly, so without outer waters a reaction that neutralises charge is often too favourable by many powers of ten.", "structures": "The learned potential OrbMol-v2, with a cheap continuum and corrections from DFT, searched the number of bound waters, the donors, the protons' places, the shape and the conformation. The lowest forms were then relaxed in B3LYP-D4 by PySCF, in C-PCM water with SMD's radii, with def2-SVP on H to F, def2-TZVP on heavier atoms (less the main groups' f functions), and diffuse functions on N, chalcogens and halogens. They were ranked by their free energy in ωB97M-V, the main method, less 8 kJ/mol for each bound water, which is our estimate of its gain from outer waters. The lowest was given outer waters, as were any close second and any likely form with one or two more bound waters, which may last only among outer ones. The lowest of those was then taken, by that method and the potential's vibrations, or by DFT's own where those were in doubt. It's used in every method. The model with no outer waters uses the form from which that cluster was begun, which needn't be its own lowest. Except under its clusters, a species is described below as it is with no outer waters.", "outer_waters": "The learned potential searched about 250 arrangements of the outer waters on that form, and B3LYP-D4 relaxed the whole of the likeliest cluster in which the solute keeps its protons and ligands. Its vibrations are from one-sided differences of DFT's forces, less the potential's estimate of their anharmonic error. A solute X has the chemical potential of X(H₂O)₁₂, less that of (H₂O)₁₂ at a twelfth of the liquid's concentration. One minimum so stands for the liquid's many arrangements. Bound waters may come off as it relaxes, which leaves more than 12 outer ones, and those further ones are subtracted at water's own chemical potential. The solute's conformation isn't searched again among the waters, so it may keep an inner hydrogen bond that they would really open. A free ligand, or an ion with only water's ligands, usually has the mean of two or three independent searches. Any CCSD(T) value with outer waters is ωB97M-V's, plus what CCSD(T) changes in the reaction without them, in which each proton is for this counted as H₃O⁺ less H₂O. There is none if a species has another form among the waters.", "free_energies": "All methods share the terms for nuclear motion: a rigid rotor with B3LYP-D4's unscaled harmonic vibrations, from differences of its forces, with Grimme's free-rotor entropy for modes under about 100 cm⁻¹. Small imaginary wavenumbers, which waters' nearly free turns often give, count as real. The terms include the spin's multiplicity and the symmetry number, which for a complex and its clusters is that of its donors on the nearest ideal polyhedron, halved if it's chiral and its ligand isn't. A linear complex has the whole molecule's, if that is larger. Other forms, conformers and orbital degeneracy aren't counted. Solutes are at 1 mol/L, and water is the pure liquid.", "energies": "Final energies are single points by PySCF, in the def2-TZVPD basis with density fitting, in SMD's continuum of water at 25 °C, with SMD18's radii for Br and I and at least 2 Å for each metal. Elements past Kr have def2's scalar-relativistic core potentials, and there is no other relativity, no spin–orbit coupling and no counterpoise correction. The second continuum is C-PCM, with 1.2 times the van der Waals radii (1.32 Å for H, and at least 2.4 Å for metals) and no surface tensions. The values in a vacuum are on the same structures. There most ions with two or more negative charges don't bind their last electrons, which only the basis holds in. CCSD(T) is a composite estimate of its basis limit in a vacuum, with ωB97M-V's solvation energy added: Hartree–Fock in quadruple zeta, MP2's correlation extrapolated from triple and quadruple zeta (both by PySCF), and Psi4's DLPNO-CCSD(T) less its local MP2 in triple zeta, with its normal cut-offs, but for a tight one on pairs and looser ones on triples. The bases are jun-cc-pV(n+d)Z for H, B to F and Al to Cl, cc-pwCVnZ for the d block, and aug-cc-pwCVnZ less its highest diffuse shell for the heavier p block, with core potentials from Cu on. The d block's outer cores and the heavier p block's d shells are correlated, and other cores are frozen. On 14 small reactions of ours, the local approximation was 0.014 eV (0.6% of their mean size) from canonical CCSD(T) on average, and at most 0.04 eV (3%), and bound every complex a little too weakly.", "water": "With outer waters, a water molecule's chemical potential is the step from (H₂O)₁₂ to (H₂O)₁₃, by the means of about 16 searches of each. Without them, it's that of one molecule in the continuum, at 55.34 mol/L.", "properties": "Charges, spins and Wiberg's bond orders are of ωB97M-V's orbitals in SMD, in intrinsic atomic orbitals that are built on the free atoms' Hartree–Fock orbitals. The frontier levels are that calculation's too, where the lowest empty one is often a diffuse state, and the dipole is about the centre of mass.", "tests": "Of 464 species that were searched again with twice the starts, 13 came out over 14 kJ/mol lower with outer waters, which is 2.5 powers of ten in a constant, and 13 as much higher. The largest fall was 25 kJ/mol. Of 925 searches of outer waters on ions that had several, 1 ended over 25 kJ/mol above their middle one, or the lower of two. Such a stray is left out, but wouldn't be noticed in a complex with a ligand, which nearly always has only one. In 189 reactions with no outer waters, ωB97M-V/def2-QZVPPD was 2.9 kJ/mol from the main method on average (4.2% of their free energies' mean size). In 189 reactions with no outer waters, ωB97M-V by Psi4 was 0.9 kJ/mol from the main method on average (1.3% of their free energies' mean size).", "runs": "The runs below include those on rival forms, whose warnings needn't apply to the forms that are used."}, "doubts": ["Some of these results are doubtful; see the notes after them."], "results": [{"model": "with 12 outer waters", "equation": "[In(HO₂)(H₂O)₅]²⁺ + HO₂⁻ ⇌ [In(HO₂)₂(H₂O)₄]⁺ + H₂O", "known_error": "Against 553 binding constants that were measured, or follow from measured constants, ωB97M-V's values with 12 outer waters were 2.5 powers of ten off on average (50% of their mean size), with a mean error of +1.8. The other methods' average misses were: PBE0-D3(BJ) 3.3, r²SCAN-D4 2.9, CCSD(T) 2.5 (on 131). Between like-charged cases that differ only in the ion or the ligand, the 2741 changes were off by 67% of their measured mean size, and 92% of the 1754 of a power of ten or more had the right sign. Within one oxidation state, the 2708 changes were off by 67% of their measured mean size, and 92% of the 1736 of a power of ten or more had the right sign. The check of ωB97M-V, whose marks were 2 powers of ten, 50% and 85%, was missed. For the 172 with a ligand that we class, like this one, as binding by two donors, the mean error was +2.3, with a standard deviation of 1.8. For the 137 with this case's charges, the mean error was +1.3, with a standard deviation of 2.0. For the 17 with this ion, the mean error was +0.4, with a standard deviation of 2.4. Too few have this ligand to give an error for those.", "scatter": "Independent searches of one solute's outer waters scatter by about 6 kJ/mol, which here is a standard deviation of about 1.5 in the value.", "log₁₀ K of binding": {"ωB97M-V": 3.7, "PBE0-D3(BJ)": 1.8, "r²SCAN-D4": 2.2}, "agreement": "The 3 methods agree in sign, and span 1.9, or 51% of ωB97M-V's value. They share the structures and the model of the water, whose errors aren't in that spread."}, {"model": "with no outer waters", "equation": "[In(HO₂)(H₂O)₅]²⁺ + HO₂⁻ ⇌ [In(HO₂)₂(H₂O)₅]⁺", "known_error": "Against 553 binding constants that were measured, or follow from measured constants, ωB97M-V's values with no outer waters were 9.3 powers of ten off on average (185% of their mean size), with a mean error of +9.3. The other methods' average misses were: PBE0-D3(BJ) 10.0, r²SCAN-D4 10.1, LC-ωPBE-D3(BJ) 10.4, CCSD(T) 9.1 (on 188). Between like-charged cases that differ only in the ion or the ligand, the 2741 changes were off by 121% of their measured mean size, and 93% of the 1754 of a power of ten or more had the right sign. Within one oxidation state, the 2708 changes were off by 120% of their measured mean size, and 93% of the 1736 of a power of ten or more had the right sign. The check of ωB97M-V, whose marks were 2 powers of ten, 50% and 85%, was missed. For the 172 with a ligand that we class, like this one, as binding by two donors, the mean error was +9.8, with a standard deviation of 4.6. For the 137 with this case's charges, the mean error was +7.7, with a standard deviation of 4.2. For the 17 with this ion, the mean error was +11.2, with a standard deviation of 5.1. Too few have this ligand to give an error for those.", "log₁₀ K of binding": {"ωB97M-V": 12.2, "PBE0-D3(BJ)": 11.6, "r²SCAN-D4": 14.3, "LC-ωPBE-D3(BJ)": 10.3, "CCSD(T)": 12.5}, "agreement": "The 5 methods agree in sign, and span 4.0, or 33% of ωB97M-V's value. They share the structures and the model of the water, whose errors aren't in that spread.", "in_another_continuum": {"ωB97M-V in C-PCM": 23.4}}], "free_energy's_parts_kJ_per_mol": {"ωB97M-V energy in a vacuum": -1114.6, "ωB97M-V SMD solvation": 998.2, "B3LYP-D4 nuclear motion, with spin and symmetry": 46.8, "total with no outer waters": -69.6, "ωB97M-V change to the model with outer waters": 48.3, "total with 12 outer waters": -21.2}, "species": [{"species": "[In(HO₂)(H₂O)₅]²⁺", "spin": "singlet", "coordination_number": 6, "shape": "octahedral", "opposite_each_other": ["H₂O and H₂O", "H₂O and H₂O", "H₂O and O of HO₂"], "bonds_to_the_centre": [{"donor": "O of HO₂", "B3LYP-D4_lengths_Å": [2.101], "ωB97M-V_bond_orders": [0.52]}, {"donor": "H₂O", "B3LYP-D4_lengths_Å": [2.211, 2.221, 2.232, 2.235, 2.24], "ωB97M-V_bond_orders": [0.31, 0.31, 0.3, 0.3, 0.3]}], "ωB97M-V_charges_e": {"In": 1.7, "HO₂": -0.59, "H₂O, on average": 0.18}, "the_ligands'_movable_protons_are_on": {"O": 1}, "most_positive_proton": {"on": "O", "ωB97M-V_charge_e": 0.448, "B3LYP-D4_bond_length_Å": 0.974}, "ωB97M-V_levels_eV": {"highest filled": -10.024, "lowest empty": -0.066}, "ωB97M-V_dipole_D": 13.27, "ωB97M-V_SMD_solvation_energy_kJ_per_mol": -1016.8, "CCSD_T1_diagnostic": 0.0139, "B3LYP-D4_zero_point_energy_kJ_per_mol": 369.0, "symmetry_number": 4, "searched": {"relaxations by the learned potential": 396, "constitutions ranked by DFT": 35, "forms that DFT began to relax": 6}, "other_forms": [{"form": "[In(HO₂)(H₂O)₆]²⁺", "spin": "singlet", "shape": "capped octahedral", "donors": {"O of HO₂": 1, "H₂O": 6}, "the_ligands'_movable_protons_are_on": {"O": 1}, "free_energy_above_it_with_no_outer_waters_kJ_per_mol": {"ωB97M-V": 13.3, "PBE0-D3(BJ)": 19.8, "r²SCAN-D4": 9.6, "LC-ωPBE-D3(BJ)": 21.7}}], "forms_compared_with_outer_waters": {"about": "Each is from its own search, and as DFT left it. Their free energies are by ωB97M-V and the learned potential's vibrations, and are unsure by about 10 kJ/mol. ", "forms": [{"form": "[In(HO₂)(H₂O)₅]²⁺", "spin": "singlet", "shape": "octahedral", "donors": {"O of HO₂": 1, "H₂O": 5}, "the_ligands'_movable_protons_are_on": {"O": 1}, "free_energy_kJ_per_mol": 0}, {"form": "[In(HO₂)(H₂O)₆]²⁺", "spin": "singlet", "shape": "capped octahedral", "donors": {"O of HO₂": 1, "H₂O": 6}, "the_ligands'_movable_protons_are_on": {"O": 1}, "free_energy_kJ_per_mol": 15}]}, "its_clusters_with_outer_waters": [{"hydrogen_bonds_given_to_the_outer_waters": 10, "hydrogen_bonds_taken_from_them": 3, "ωB97M-V_charge_on_them_e": 0.69, "B3LYP-D4_bonds_to_the_centre_Å": {"O of HO₂": [2.126], "H₂O": [2.178, 2.21, 2.216, 2.232, 2.27]}, "ωB97M-V_chemical_potential_less_that_with_no_outer_waters_kJ_per_mol": -56.6}]}, {"species": "HO₂⁻", "spin": "singlet", "the_ligands'_movable_protons_are_on": {"O": 1}, "most_positive_proton": {"on": "O", "ωB97M-V_charge_e": 0.394, "B3LYP-D4_bond_length_Å": 0.971}, "ωB97M-V_most_negative_donor's_charge_e": -0.85, "ωB97M-V_levels_eV": {"highest filled": -8.121, "lowest empty": 1.699}, "ωB97M-V_dipole_D": 3.72, "ωB97M-V_SMD_solvation_energy_kJ_per_mol": -365.7, "CCSD_T1_diagnostic": 0.021, "B3LYP-D4_zero_point_energy_kJ_per_mol": 34.9, "symmetry_number": 1, "searched": {"relaxations by the learned potential": 88, "constitutions ranked by DFT": 1, "forms that DFT began to relax": 3}, "its_clusters_with_outer_waters": [{"hydrogen_bonds_given_to_the_outer_waters": 1, "hydrogen_bonds_taken_from_them": 5, "ωB97M-V_charge_on_them_e": -0.4, "ωB97M-V_chemical_potential_less_that_with_no_outer_waters_kJ_per_mol": -34.4}, {"hydrogen_bonds_given_to_the_outer_waters": 1, "hydrogen_bonds_taken_from_them": 5, "ωB97M-V_charge_on_them_e": -0.4, "ωB97M-V_chemical_potential_less_that_with_no_outer_waters_kJ_per_mol": -32.3}, {"hydrogen_bonds_given_to_the_outer_waters": 1, "hydrogen_bonds_taken_from_them": 4, "ωB97M-V_charge_on_them_e": -0.36, "ωB97M-V_chemical_potential_less_that_with_no_outer_waters_kJ_per_mol": -36.6}]}, {"species": "[In(HO₂)₂(H₂O)₅]⁺", "spin": "singlet", "coordination_number": 7, "shape": "capped octahedral", "opposite_each_other": ["H₂O and H₂O", "H₂O and O of HO₂"], "bonds_to_the_centre": [{"donor": "O of HO₂", "B3LYP-D4_lengths_Å": [2.13, 2.134], "ωB97M-V_bond_orders": [0.49, 0.48]}, {"donor": "H₂O", "B3LYP-D4_lengths_Å": [2.268, 2.314, 2.341, 2.354, 2.467], "ωB97M-V_bond_orders": [0.27, 0.26, 0.24, 0.23, 0.2]}], "ωB97M-V_charges_e": {"In": 1.58, "HO₂, on average": -0.61, "H₂O, on average": 0.13}, "the_ligands'_movable_protons_are_on": {"O": 2}, "most_positive_proton": {"on": "O", "ωB97M-V_charge_e": 0.438, "B3LYP-D4_bond_length_Å": 0.972}, "ωB97M-V_levels_eV": {"highest filled": -9.646, "lowest empty": 0.167}, "ωB97M-V_dipole_D": 9.82, "ωB97M-V_SMD_solvation_energy_kJ_per_mol": -384.3, "CCSD_T1_diagnostic": 0.0144, "B3LYP-D4_zero_point_energy_kJ_per_mol": 412.5, "symmetry_number": 1, "searched": {"relaxations by the learned potential": 528, "constitutions ranked by DFT": 51, "forms that DFT began to relax": 10}, "other_forms": [{"form": "[In(HO₂)₂(H₂O)₄]⁺", "spin": "singlet", "shape": "octahedral", "donors": {"O of HO₂": 2, "H₂O": 4}, "the_ligands'_movable_protons_are_on": {"O": 2}, "free_energy_above_it_with_no_outer_waters_kJ_per_mol": {"ωB97M-V": -17.5, "PBE0-D3(BJ)": -24.0, "r²SCAN-D4": -13.3, "LC-ωPBE-D3(BJ)": -26.6}}, {"form": "[In(HO₂)(H₂O₂)(OH)(H₂O)₃]⁺", "spin": "singlet", "shape": "octahedral", "donors": {"O of HO₂": 1, "OH of H₂O₂": 1, "OH": 1, "H₂O": 3}, "the_ligands'_movable_protons_are_on": {"O": 2, "O, bound to the centre": 1}, "free_energy_above_it_with_no_outer_waters_kJ_per_mol": {"ωB97M-V": -12.2, "PBE0-D3(BJ)": -20.3, "r²SCAN-D4": -8.3, "LC-ωPBE-D3(BJ)": -22.3}}], "B3LYP-D4_harmonic_wavenumbers_cm⁻¹": "32 40 59 77 85 107 113 124 132 138 150 160 171 187 192 211 219 234 238 249 284 292 295 312 324 381 418 432 450 464 471 485 491 556 614 617 665 775 793 914 929 1302 1305 1553 1572 1572 1581 1585 3450 3461 3722 3732 3739 3740 3743 3790 3801 3810 3815 3820", "B3LYP-D4_atoms_Å": "In 0.000 0.000 0.000; O 0.494 0.307 2.054; O -0.024 1.584 2.541; O 1.347 -0.551 -1.556; O 2.511 -1.305 -1.127; O -1.875 1.168 0.689; O 0.986 -2.078 0.890; O -1.105 0.571 -1.998; O 0.931 2.132 -0.258; O -1.543 -1.652 -0.181; H -0.325 1.348 3.436; H 3.158 -0.613 -0.900; H -2.154 1.881 0.091; H -1.495 1.610 1.486; H 1.313 -1.955 1.795; H 1.784 -2.064 0.312; H -0.672 0.176 -2.774; H -1.119 1.527 -2.175; H 0.625 2.753 0.424; H 0.741 2.562 -1.109; H -1.339 -2.380 0.429; H -2.455 -1.377 0.016", "forms_compared_with_outer_waters": {"about": "Each is from its own search, and as DFT left it. Their free energies are by ωB97M-V and the learned potential's vibrations, and are unsure by about 10 kJ/mol. ", "forms": [{"form": "[In(HO₂)₂(H₂O)₄]⁺", "spin": "singlet", "shape": "octahedral", "donors": {"O of HO₂": 2, "H₂O": 4}, "the_ligands'_movable_protons_are_on": {"O": 2}, "free_energy_kJ_per_mol": 0}, {"form": "[In(HO₂)(H₂O₂)(OH)(H₂O)₃]⁺", "spin": "singlet", "shape": "octahedral", "donors": {"O of HO₂": 1, "OH of H₂O₂": 1, "OH": 1, "H₂O": 3}, "the_ligands'_movable_protons_are_on": {"O": 2, "O, bound to the centre": 1}, "free_energy_kJ_per_mol": 10}, {"form": "[In(HO₂)₂(H₂O)₅]⁺", "spin": "singlet", "shape": "capped octahedral", "donors": {"O of HO₂": 2, "H₂O": 5}, "the_ligands'_movable_protons_are_on": {"O": 2}, "free_energy_kJ_per_mol": 20}]}, "its_clusters_with_outer_waters": [{"its_form_in_this_cluster": {"form": "[In(HO₂)₂(H₂O)₄]⁺", "spin": "singlet", "shape": "octahedral", "donors": {"O of HO₂": 2, "H₂O": 4}, "the_ligands'_movable_protons_are_on": {"O": 2}}, "hydrogen_bonds_given_to_the_outer_waters": 10, "hydrogen_bonds_taken_from_them": 6, "ωB97M-V_charge_on_them_e": 0.42, "B3LYP-D4_bonds_to_the_centre_Å": {"O of HO₂": [2.128, 2.139], "H₂O": [2.211, 2.257, 2.29, 2.295]}, "ωB97M-V_chemical_potential_less_that_with_no_outer_waters_kJ_per_mol": -42.6}], "the_first_cluster's_B3LYP-D4_atoms_Å": "In 0.000 0.000 0.000; O 1.026 -0.057 1.864; O 0.227 0.543 2.918; O 1.183 -1.352 -1.161; O 2.399 -1.832 -0.539; O -1.379 1.738 0.588; O 2.035 -3.478 1.640; O -1.179 0.107 -1.922; O 1.388 1.751 -0.501; O -1.537 -1.424 0.706; H 0.294 -0.145 3.631; H 2.976 -1.018 -0.471; H -1.615 2.235 -0.242; H -0.828 2.364 1.121; H 2.482 -3.057 2.406; H 2.166 -2.850 0.890; H -0.549 0.013 -2.678; H -1.569 1.015 -2.023; H 1.276 2.422 0.206; H 1.182 2.186 -1.382; H -1.170 -2.051 1.407; H -2.293 -0.936 1.129; O 3.840 0.429 -0.272; H 3.062 1.010 -0.423; H 3.916 0.401 0.709; O 3.096 -2.110 3.869; H 3.818 -2.420 4.436; H 3.406 -1.263 3.458; O -3.366 0.229 1.807; H -2.820 0.950 1.422; H -4.224 0.288 1.359; O -1.770 2.720 -1.877; H -2.481 3.242 -2.320; H -0.920 2.913 -2.333; O 0.789 2.614 -2.922; H 1.415 3.233 -3.369; H 0.919 1.730 -3.331; O 3.534 0.197 2.490; H 2.551 0.179 2.259; H 3.671 1.005 3.007; O -3.755 4.167 -3.090; H -4.264 4.707 -2.463; H -4.418 3.606 -3.521; O -0.533 -3.082 2.495; H 0.369 -3.290 2.138; H -0.333 -2.577 3.312; O 2.516 4.354 -4.158; H 2.222 5.277 -4.089; H 3.397 4.351 -3.752; O 0.531 -1.539 4.604; H 1.485 -1.778 4.491; H 0.368 -1.498 5.558; O 0.625 3.028 1.895; H 0.621 3.849 2.409; H 0.627 2.288 2.544; O 1.045 -0.115 -3.507; H 1.315 -0.655 -2.713; H 1.123 -0.695 -4.279"}], "notes_on_the_results": {"doubts": ["[In(HO₂)₂(H₂O)₅]⁺: In a cluster with outer waters: It has an imaginary wavenumber of 104i cm⁻¹, which was counted as real, so it may not be a minimum."]}, "run_times": ["a search by a learned potential (OrbMol-v2, with a cheap continuum), with single points by B3LYP-D4 in C-PCM water in PySCF, 4 runs (3 to 22 atoms): 18 to 419 s each on 8 vCPUs (AMD EPYC, Intel Xeon).", "relaxation of the likeliest forms by B3LYP-D4 in C-PCM water, in PySCF, 4 runs (19 to 22 atoms): 125 to 1,128 s each on 8 vCPUs (AMD EPYC).", "a search by a learned potential (OrbMol-v2, with a cheap continuum), with single points and forces by B3LYP-D4 in C-PCM water in PySCF, 4 runs (22 to 25 atoms): 405 to 562 s each on 8 vCPUs (AMD EPYC).", "relaxation of the likeliest forms by B3LYP-D4 in C-PCM water, in PySCF, 2 runs (3 atoms): 17 to 31 s each on 4 vCPUs (AMD EPYC).", "vibrations by B3LYP-D4 in C-PCM water, in PySCF, 2 runs (3 atoms): 5 to 7 s each on 4 vCPUs (AMD EPYC).", "def2-TZVPD single points in PySCF, in four functionals in SMD water, and in ωB97M-V also in C-PCM and a vacuum, 12 runs (3 to 22 atoms): 11 to 825 s each on 4 vCPUs (AMD EPYC, Intel Xeon).", "vibrations by B3LYP-D4 in C-PCM water, in PySCF, 6 runs (19 to 22 atoms): 270 to 581 s each on 16 vCPUs (AMD EPYC, Intel Xeon).", "a search of outer waters by a learned potential (OrbMol-v2, with a cheap continuum), 9 runs (39 to 58 atoms): 526 to 1,232 s each on 32 vCPUs (AMD EPYC, Intel Xeon).", "relaxation with outer waters by B3LYP-D4 in C-PCM water, in PySCF, 9 runs (39 to 58 atoms): 289 to 2,270 s each on 16 vCPUs (AMD EPYC, Intel Xeon).", "def2-TZVPD single points in PySCF, in three functionals in SMD water (55 atoms): 1,424 s on 16 vCPUs (AMD EPYC).", "def2-TZVPD single points in PySCF, in three functionals in SMD water, 5 runs (55 to 58 atoms): 675 to 954 s each on 32 vCPUs (AMD EPYC, Intel Xeon).", "vibrations with outer waters by B3LYP-D4 in C-PCM water, in PySCF, 8 runs (39 to 58 atoms): 663 to 3,442 s each on 32 vCPUs (AMD EPYC).", "def2-TZVPD single points in PySCF, in three functionals in SMD water, 3 runs (39 atoms): 1,070 to 1,214 s each on 8 vCPUs (AMD EPYC).", "a search for forms with more bound waters by a learned potential (OrbMol-v2, with a cheap continuum), with single points by B3LYP-D4 in C-PCM water in PySCF (22 atoms): 44 s on 8 vCPUs (AMD EPYC)."]}